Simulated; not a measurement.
{"formula": "Ca5MgNi4", "space_group": "C2/m", "property": "plasma frequency and Fermi velocity", "method": {"name": "r²SCAN", "program": "The DFT code and BoltzTraP2 26.3.1", "known_error": "In our tests on 28 metals, its plasma frequencies missed the measured ones by 13% in the median and were mostly too high, most of all in the magnets Fe and FeSn, at 1.7 and 2.6 times the measured."}, "notes": ["BoltzTraP2 interpolated the bands from 5007 irreducible k-points. The sums over the Fermi surface are at 300 K, without spin–orbit coupling. The plasma frequency is Drude's, unscreened. All electrons are taken to have one mean free path λ, which isn't calculated. Correlations that make electrons heavier are left out."], "values": {"plasma_frequency_eV": 2.9, "rms_fermi_velocity_1e5_m_per_s": 3.41, "resistivity_times_mean_free_path_1e-16_ohm_m2": 22.0, "lowest_plasma_frequency_eV": 2.56, "highest_plasma_frequency_eV": 3.21, "resistivity_times_mean_free_path_along_best_axis_1e-16_ohm_m2": 16.1, "resistivity_times_mean_free_path_along_worst_axis_1e-16_ohm_m2": 29.7}, "structure": {"cell": {"a": 18.117, "b": 3.968, "c": 7.54, "beta": 112.17}, "sites": [["Ca", "2a", 0, 0, 0], ["Ca", "4i", 0.3058, 0, 0.903], ["Ca", "4i", 0.3567, 0, 0.4696], ["Mg", "2c", 0, 0, 0.5], ["Ni", "4i", 0.1212, 0, 0.807], ["Ni", "4i", 0.4482, 0, 0.2427]], "relaxed_in": "r²SCAN", "starting_structure": "a calculated one from the Alexandria database"}, "ground_state": {"method": "r²SCAN", "program": "dft", "energy_above_hull_meV_per_atom": 78, "magnetic_order": "none"}, "notes_on_the_results": {"notes": ["The plasma frequency is 3.21 eV along b, 2.90 at 19° from c and 2.56 at 19° from the normal to the bc plane, with a root mean square of 2.90. On their own k-mesh, these sums have 0.69 states per eV and atom at the Fermi level.", "The resistivity times λ is 16.1 × 10⁻¹⁶ Ω m² along b, 24.9 at 13° from [10−1] and 29.7 at 32° from the normal to the ab plane, with a harmonic mean of 22.0."]}, "run_times": {"this_property": ["r²SCAN single point with band energies, 13 runs (10 atoms, 200 k-points): from 12 s (bands at 85 k-points) to 40 s (bands at 1,252 k-points) on 16 vCPUs (AMD EPYC), summing to 5.0 min.", "BoltzTraP2, band interpolation and Boltzmann transport, 4 runs (10 atoms): from 4 s (6 bands, 85 irreducible k-points) to 18 s (8 bands, 1,897 irreducible k-points) on 4 vCPUs (AMD EPYC), summing to 34 s.", "BoltzTraP2, band interpolation and Boltzmann transport (10 atoms, 8 bands, 5,007 irreducible k-points): 56 s on 32 vCPUs (Intel Xeon).", "Together these used 1.9 vCPU-hours."]}}